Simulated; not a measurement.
{"formula": "MgRh5Zn6", "space_group": "Immm", "property": "optical response and colour of a metal", "method": {"name": "r²SCAN", "program": "dft", "known_error": "In our tests on 21 metals, its reflectance near 633 nm missed the measured one by 4 percentage points in the median, but by 19 to 28 in copper, TiN and AuAl₂, and in an earlier test by 38 in VN."}, "notes": ["The spectrum is that of independent particles, without local fields or spin–orbit coupling. The free electrons' damping isn't calculated, but taken as 0.1 eV. The transitions between bands are smeared by 0.1 eV, and their lifetimes, which would smooth peaks and dips, are left out.", "A reflectance is a flat surface's at normal incidence, and the colour is that of its mirror reflection in daylight. They and ε are means over polarisations. The film is free-standing and has that mean ε, and the sunlight is AM1.5G. The sphere is far smaller than the wavelength, and a value for a range is a mean over photon energy.", "The lowest plasmon is taken as the first energy at which ε₁ rises through zero with an ε₂ under 2, or under 5 if that zero is sharp. The strongest peak of energy loss can lie far higher. Over 8 eV ε₁ often grazes zero, so the plasmon can be many eV wide, and another zero could have counted. Its energy hasn't been tested against measurement."], "values": {"unscreened_plasma_energy_of_free_electrons_eV": 4.52, "least_unscreened_plasma_energy_over_polarisations_eV": 4.19, "polarisation_of_plasmon_and_onset": "along a", "lowest_plasmon_eV": 13.43, "interband_onset_eV": null, "reflectance_percent": {"450 nm": 52, "550 nm": 57, "633 nm": 60, "650 nm": 60}, "permittivity_at_633_nm": {"ε1": -5.3, "ε2": 20}, "interband_ε2": {"0.5 eV": 37, "0.75 eV": 27, "1 eV": 25, "1.25 eV": 25, "1.5 eV": 26, "2 eV": 19, "3 eV": 9.5, "5 eV": 8.8}, "plasmonic_quality_−ε1/ε2_at_633_nm": 0.27, "colour_CIELAB": {"L*": 80, "a*": 1, "b*": 5, "C*": 5}, "sunlight_absorbed_by_an_opaque_piece_percent": 41, "daylight_through_a_10_nm_film_percent": 26, "width_of_hyperbolic_range_eV": 0.0, "absorption_of_a_small_sphere_in_water_um2_per_um3": {"400 to 700 nm": 20, "700 to 1350 nm": 5.3}, "mean_interband_ε2_from_800_to_2500_nm": 27}, "structure": {"cell": {"a": 4.238, "b": 6.079, "c": 12.7}, "sites": [["Mg", "2a", 0, 0, 0], ["Rh", "2d", 0.5, 0, 0.5], ["Rh", "4i", 0, 0, 0.3322], ["Rh", "4j", 0.5, 0, 0.1535], ["Zn", "4h", 0, 0.2283, 0.5], ["Zn", "8l", 0, 0.2611, 0.1742]], "relaxed_in": "r²SCAN", "starting_structure": "a calculated one from the Alexandria database"}, "ground_state": {"method": "r²SCAN", "program": "dft", "energy_above_hull_meV_per_atom": 0, "magnetic_order": "none"}, "notes_on_the_results": {"notes": ["The free electrons' plasma energy is 4.52 eV (5.1 along a, 4.2 along b and 4.2 along c). The plasmon is given for light polarised along a, where the crystal conducts best. That polarisation's ε₁ first rises through zero at 3.93 eV, but with an ε₂ of 5.9 that is too damped to count as a plasmon. The lowest zero that is sharp, or has little loss, is the plasmon at 13.43 eV.", "Up to 8 eV, the mean ε₂ of the transitions between bands has a local peak of 9.2 at 5.2 eV. For light polarised along a, the ε₂ of the transitions between bands is already over 1 at 0.3 eV, the lowest energy that is looked at, so no onset is given. A clear window, in which it stays under 1 just above the plasmon, is looked for only where the plasmon lies under 5 eV.", "At 633 nm, depending on the polarisation, it reflects 59% along a, 58% along b and 63% along c, a contrast of 5 points.", "Between 0.5 and 5 eV, a small sphere of it in water absorbs with its most prominent peak at 3.94 eV, where its cross-section for each volume is 51 μm² per μm³ and ε is 0.03 + 5.8i for the polarisation that absorbs most. The sphere's plasmon needs ε₁ near −3.5 and a small ε₂.", "From 1.11 eV to 1.84 eV, ε₁ is negative for one polarisation and positive for another, and that is the widest of several such stretches. But to count as hyperbolic it has to be larger in size than ε₂ in both, and no such range is 0.05 eV wide. Within that stretch it comes nearest at 1.58 eV, where ε is −4.5 + 26i along a, 4.5 + 27i along b and −2.8 + 29i along c."]}, "run_times": {"this_property": ["r²SCAN single point with independent-particle optics (12 atoms, 360 k-points, 180-point k-mesh for the optics, 162 bands, k·p interpolation between the k-points): 2.1 min on 4 vCPUs (AMD EPYC)."]}}